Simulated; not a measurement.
{"step": "Al(CH3)* → Al* + CH3*", "covered_by": "Al(CH3)*, 6 in the cell, or 5.9 a nm²", "face": "RhAl(110)", "about": "Part of a network of reactions for the thermal atomic layer deposition of RhAl on itself. The slab was cut from the crystal at rev-vdW-DF2's lattice (a = 2.990 Å), and is 6.4 Å thick, with its lowest 50% of atoms held and Al and Rh outermost. In rev-vdW-DF2 it had the lowest surface energy of 8 endings of 5 low-index faces that aren't polar, each in its smallest cell, at chemical potentials midway between those of the film's equilibria with its two neighbouring solids. In rev-vdW-DF2's tests of this slab with Cl, CO and an adatom, a finer k-mesh than the energies' moved an energy of adsorption by up to 0.04 eV (2.3%), a wider cell (where the site was the same) by 0.009 eV (0.5%), and more held layers by 0.06 eV (3.7%), where the percentages are of those energies' mean size.", "method": "Plane-wave PAW DFT in our DFT code. rev-vdW-DF2 made the structures and vibrations, from starts that learned potentials proposed, and r²SCAN+rVV10, optB88-vdW and RPBE are single points on those structures. optB88-vdW is close kin to rev-vdW-DF2, so their agreement shows little. RPBE has no dispersion, so it binds large fragments too weakly, to the slab and to each other. A star marks what is adsorbed. Energies are electronic, with no zero-point energy unless they say so. PET-MAD ran with D3 dispersion. The slab is Al32Rh32, with its lowest 32 atoms held, in a cell of 1.01 nm² by 25 Å, with a dipole correction. Its k-mesh is 2×2 shifted for structures and 3×3 for energies, which are extrapolated from a Gaussian smearing of 0.2 eV. Each energy had a search for lower electronic states. rev-vdW-DF2's also tested for a magnet, and the other methods have spin only where it found one. In a bond or a structure the slab's atoms are marked (s) and the layer's (l), and z is from the slab's highest atom under the layer alone. Atoms count as bonded within 1.22 times the sum of their covalent radii plus 0.1 Å, and hollows of different stacking aren't told apart. Wavenumbers are with the slab held still, so by the reduced mass the stretch of a bond to one of its atoms is too low, by up to about half where that atom is much the lighter. The layer is held still too, so the stretch of a heavy atom's bond to one of its light atoms can be several times too low. The layer's copies are spectators, and whatever the equation names is added to them. Every structure has that same count, which stay whole on the slab but are arranged anew, and its energy is taken against the layer alone, as its own search arranged it, which needn't be the lowest way. What is added can squeeze the spectators into the rest of a small cell, which can cost more than on a wide face at this coverage. Only a metal atom that is added, bare or in a complex, may bond to spectators, and not if one of its ligands is their like. Any other bond to one counts as another species, and so as another step. Whether such a layer would form, or last at a process's temperature, isn't tested here. Each reactant and product is at its lowest found, in a cell of its own with the whole layer.", "the_layer_alone_in_rev-vdW-DF2": {"copies_by_their_bonds": {"Al to 2 Al and 2 Rh": 6}}, "search": "The learned potential PET-MAD began 18 scans and 40 guesses with the bonds half made, tried tops in 64 further arrangements of the spectators, and refined the lowest. DFT tried 2 of its lowest paths, and a lower one may exist. Moves between sites, of the spectators too, are taken to be faster than the step.", "known_errors": ["Against 15 barriers of small molecules on Ru, Rh, Ir and NiAl, derived from measurements (three are those of functionals that match molecular beams, one of them RPBE), the mean absolute error was 0.41 eV (46% of the mean size) in rev-vdW-DF2, 0.50 (55%) in r²SCAN+rVV10, 0.35 (39%) in optB88-vdW and 0.16 (18%) in RPBE. On average rev-vdW-DF2 put the 7 from the gas 0.56 eV (77%) too low, the 5 splittings on the surface 0.29 eV (31%) too low and the 3 recombinations 0.28 eV (22%) too high. In rev-vdW-DF2, 29 differences between them of over 0.2 eV (0.87 on average) were 58% off, and 86% had the right sign. So rev-vdW-DF2 missed our pass mark (0.2 eV and 25%, with differences under 50% off and 85% right in sign). RPBE met it. Trends between faces are barely tested. No measured case had a halogen, a precursor or a large ligand, or was on Mo or a silicide.", "In all 26 whole reactions that were checked against tabulated enthalpies (of metal halides, carbonyls and RuO₄), all four methods put the way from the gaseous precursor to the film too far uphill, by a mean 1.6 to 1.9 eV a molecule (47% to 57% of the mean size). Their spread doesn't show this error, and how it's shared among the steps is unknown.", "That check is of clean faces. Among spectators only two values were checked, water's binding among O on Ru and CO's barrier to burning among O on Rh (with 0.44 of a layer, against the measured 0.5), and the mean absolute error was 0.18 eV (20% of the mean size) in rev-vdW-DF2, 0.33 (37%) in r²SCAN+rVV10, 0.18 (21%) in optB88-vdW and 0.27 (30%) in RPBE. These are too few for a pass.", "A lower arrangement may exist. A fragment that is no step's reactant has seldom had such a start.", "Of 161 random states and tops on covered faces, a search twice as long from another seed found one lower by over 0.1 eV for 29 (18%), by 1.12 eV at most, and only a higher one for 25. It found one for 1 of the 2 that had none.", "In 14 random cases with no spin in the narrower cells, VASP's r²SCAN+rVV10 gave the saddles' heights over their two ends within 0.008 eV of this program's on average (1.0% of their mean size), and 0.04 eV at worst."], "outcome": "The top is a saddle that was converged on DFT's forces, with a negative curvature along its mode. DFT relaxations from its two sides gave the structures before and after it. Those could stop at 0.05 eV/Å, so either may be a shelf and no true minimum.", "top_above_the_reactants_eV": {"covered": {"rev-vdW-DF2": 1.84, "r²SCAN+rVV10": 2.11, "optB88-vdW": 1.89, "RPBE": 2.06, "range": "0.27 eV, 14% of their mean size (0.27 eV without RPBE)"}, "clean": {"rev-vdW-DF2": 1.46, "r²SCAN+rVV10": 1.58, "optB88-vdW": 1.47, "RPBE": 1.79}}, "top_above_the_products_eV": {"covered": {"rev-vdW-DF2": 0.15, "r²SCAN+rVV10": 0.2, "optB88-vdW": 0.16, "RPBE": 0.15, "range": "0.05 eV, 30% of their mean size (0.05 eV without RPBE)"}, "clean": {"rev-vdW-DF2": 0.58, "r²SCAN+rVV10": 0.68, "optB88-vdW": 0.5, "RPBE": 0.5}}, "reaction_energy_eV": {"covered": {"rev-vdW-DF2": 1.69, "r²SCAN+rVV10": 1.91, "optB88-vdW": 1.73, "RPBE": 1.9, "range": "0.22 eV, 12% of their mean size (0.22 eV without RPBE)", "signs": "agree"}, "clean": {"rev-vdW-DF2": 0.88, "r²SCAN+rVV10": 0.9, "optB88-vdW": 0.97, "RPBE": 1.29}}, "rise_of_the_top_from_the_clean_face_eV": {"rev-vdW-DF2": 1.31, "r²SCAN+rVV10": 1.38, "optB88-vdW": 1.37, "RPBE": 1.69, "range": "0.38 eV, 26% of their mean size (0.07 eV without RPBE)", "signs": "agree"}, "rates": {"about": "By transition-state theory, at kT/h over the highest in free energy of the top and the two sides, with no tunnelling, diffusion or count of equivalent paths. Where two fragments meet, a constant is per site, and is to be multiplied by both coverages. The adsorbate's atoms vibrate harmonically on a rigid slab, with imaginary modes and those under 50 cm⁻¹ raised to that, which understates the entropy of what is loosely bound. They leave out the layer's own vibrations and the entropy of its arrangements.", "°C": [200, 300, 400], "forward": {"rev-vdW-DF2_zero_point_change_to_the_top_eV": -0.03, "rev-vdW-DF2_prefactor_over_the_top_at_300_°C_per_s": "6.0e+12", "log10_rate_constant_per_s": {"rev-vdW-DF2": [-6.5, -3.1, -0.8], "r²SCAN+rVV10": [-9.4, -5.5, -2.8], "optB88-vdW": [-7.1, -3.6, -1.2], "RPBE": [-8.9, -5.1, -2.4], "range": [2.9, 2.4, 2.0], "range_without_RPBE": [2.9, 2.4, 2.0]}}, "backward": {"rev-vdW-DF2_zero_point_change_to_the_top_eV": -0.01, "rev-vdW-DF2_prefactor_over_the_top_at_300_°C_per_s": "1.5e+12", "log10_rate_constant_per_s": {"rev-vdW-DF2": [10.7, 11.0, 11.1], "r²SCAN+rVV10": [10.2, 10.5, 10.8], "optB88-vdW": [10.6, 10.9, 11.1], "RPBE": [10.7, 10.9, 11.1], "range": [0.5, 0.5, 0.3], "range_without_RPBE": [0.5, 0.5, 0.3]}}}, "in_rev-vdW-DF2": {"apart": {"Al(CH3)*": "Al to 2 Al and 2 Rh; Al to a spectator's Al (×2)", "Al*": "Al to 1 Al and 2 Rh; Al to a spectator's Al (×3)", "CH3*": "C to 1 Rh"}, "along_the_path": {"before": {"eV_against_the_top_on_the_structures_mesh": -0.29, "parting_Al1–C2_Å": 2.16, "bonded": "Al to 1 Al and 2 Rh; C to 1 Rh; Al to a spectator's Al (×2)"}, "top": {"eV_against_the_top_on_the_structures_mesh": 0.0, "parting_Al1–C2_Å": 3.12, "bonded": "Al to 1 Al and 1 Rh; C to 1 Rh; Al to a spectator's Al (×2)"}, "after": {"eV_against_the_top_on_the_structures_mesh": -0.1, "parting_Al1–C2_Å": 3.65, "bonded": "Al to 2 Al and 1 Rh; C to 1 Rh; Al to a spectator's Al (×3)"}}, "at_the_top": {"bonds_to_the_slab_Å": {"Al1–Al(s)": [2.56], "Al1–Rh(s)": [2.6], "C2–Rh(s)": [2.19]}, "own_bonds_Å": {"C2–H3": 1.1, "C2–H4": 1.1, "C2–H5": 1.11}, "bader_charge_e": -0.18, "bader_charges_e": {"Al1": 0.14, "C2": -0.21, "H3": -0.05, "H4": -0.01, "H5": -0.05}, "work_function_eV": {"the_layer_alone": 3.98, "with_it": 4.14}, "wavenumbers_cm-1": "7 95 157 167 237 280 399 676 695 1141 1386 1394 2872 2926 3008", "to_the_nearest_spectators_Å": ["Al1–Al(l) 2.69", "Al1–Al(l) 2.71", "Al1–Al(l) 3.43"], "structure_Å": "Al1 0.00 0.00 2.03; C2 0.00 -3.12 2.09; H3 0.75 -2.44 2.54; H4 -0.98 -2.95 2.55; H5 0.31 -4.15 2.37; Al(s) -1.13 -0.29 -0.25; Rh(s) 1.50 -0.19 -0.09; Rh(s) -0.23 -2.69 -0.04; Al(l) 2.51 0.97 1.93; Al(l) -2.57 0.84 1.94; Al(l) -0.88 3.31 1.91"}}, "doubts": ["Some of these results are doubtful; see the notes after them."], "notes_on_the_results": {"doubts": ["On a rigid slab the saddle has no imaginary mode, so its lowest one is left out of the rates."]}, "run_times": ["a search for a fragment's layers with the learned potential PET-MAD (124 atoms): 4,062 s on 16 vCPUs (AMD EPYC).", "anneals by molecular dynamics, and relaxations with a learned potential, and not DFT (94 atoms): 53 s on one shared H100.", "relaxations with a learned potential, and not DFT (94 atoms): 2 s on one shared H100.", "rev-vdW-DF2 relaxation of a slab in our DFT code, 4 runs (94 atoms): 95 to 203 s each on 16 vCPUs (AMD EPYC).", "rev-vdW-DF2 single point on a slab in our DFT code, with a search for lower electronic states, 3 runs (94 to 99 atoms): 23 to 255 s each on 16 vCPUs (AMD EPYC, Intel Xeon).", "a search for a fragment's poses with the learned potential PET-MAD (69 atoms): 145 s on 16 vCPUs (AMD EPYC).", "a search for a step's saddles with the learned potential PET-MAD, 2 runs (69 to 99 atoms): 373 to 2,544 s each on 16 vCPUs (AMD EPYC, Intel Xeon).", "a search for a fragment's poses among spectators with the learned potential PET-MAD (99 atoms): 337 s on 16 vCPUs (AMD EPYC).", "rev-vdW-DF2 search for a saddle and its ends in our DFT code, with the learned potential PET-MAD choosing the steps (99 atoms): 528 s on 16 vCPUs (AMD EPYC).", "r²SCAN+rVV10 single point on a slab in our DFT code, with a search for lower electronic states, 2 runs (94 to 99 atoms): 149 to 186 s each on 16 vCPUs (AMD EPYC, Intel Xeon).", "optB88-vdW single point on a slab in our DFT code, with a search for lower electronic states, 2 runs (94 to 99 atoms): 37 to 48 s each on 16 vCPUs (AMD EPYC).", "RPBE single point on a slab in our DFT code, with a search for lower electronic states, 2 runs (94 to 99 atoms): 38 to 44 s each on 16 vCPUs (AMD EPYC, Intel Xeon).", "rev-vdW-DF2 force constants of an adsorbate by finite differences in our DFT code (99 atoms): 582 s on 16 vCPUs (Intel Xeon)."]}